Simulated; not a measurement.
{"formula": "Ca3ZnO4", "space_group": "P4/mmm", "property": "elastic stiffness", "method": {"name": "r²SCAN, from the stresses under strains of about 1% with the atoms relaxed, at 0 K", "program": "dft", "known_error": "In our tests of r²SCAN on semiconductors and insulators without moments, the bulk modulus was typically 6% from the measured one (167 crystals), and the shear modulus 4%, mostly too high (57)."}, "notes": ["The constants are the independent ones, in Voigt's notation, with x along a and y in the plane of a and b.", "The first three moduli are a polycrystal's, as Hill's means of Reuss's and Voigt's bounds, and they give the sound speeds and the Debye temperature. The hydrostatic bulk modulus is a single crystal's, in the limit of zero pressure. The minimum conductivity is Cahill's estimate of what vibrations alone would carry in the same solid fully disordered, at high temperature, and isn't the crystal's.", "An elastically stable crystal can still have unstable vibrations.", "The remaining notes are on the crystal's structure and ground state.", "The gap in r²SCAN is typically 20 to 30% too narrow, by our tests."], "structure": {"cell": {"a": 3.335, "c": 9.232}, "sites": [["Ca", "1a", 0, 0, 0], ["Ca", "2h", 0.5, 0.5, 0.263], ["Zn", "1b", 0, 0, 0.5], ["O", "1c", 0.5, 0.5, 0], ["O", "1d", 0.5, 0.5, 0.5], ["O", "2g", 0, 0, 0.2666]], "relaxed_in": "r²SCAN", "starting_structure": "a calculated one from the Alexandria database"}, "values": {"bulk_modulus_GPa": 123, "shear_modulus_GPa": 79.4, "young_modulus_GPa": 196, "poisson_ratio": 0.23, "elastically_stable": true, "elastic_constants_GPa": {"C11": 221, "C12": 67.9, "C13": 72.0, "C33": 243, "C44": 78.7, "C66": 82.0}, "density_g_per_cm3": 4.04, "hydrostatic_bulk_modulus_GPa": 123, "bulk_modulus_bounds_GPa": [123, 123], "shear_modulus_bounds_GPa": [79.3, 79.4], "universal_anisotropy_index": 0.01, "bulk_over_shear_modulus": 1.55, "young_moduli_along_x_y_z_GPa": [189, 189, 207], "linear_compressibilities_along_x_y_z_per_TPa": [2.85, 2.85, 2.43], "longitudinal_sound_speed_km_per_s": 7.53, "transverse_sound_speed_km_per_s": 4.43, "mean_sound_speed_km_per_s": 4.91, "debye_temperature_K": 625, "minimum_lattice_thermal_conductivity_W_per_m_K": 1.7}, "ground_state": {"method": "r²SCAN", "program": "dft", "energy_above_hull_meV_per_atom": 84, "magnetic_order": "none"}, "run_times": {"this_property": ["r²SCAN relaxation in a fixed cell for the elastic constants, 2 runs (8 atoms, 196 k-points): 7 s (3 steps) and 8 s (4 steps) on 16 vCPUs (AMD EPYC).", "r²SCAN relaxation in a fixed cell for the elastic constants, 2 runs (8 atoms, 196 k-points, 4 steps): 13 to 15 s each on 4 vCPUs (AMD EPYC).", "Together these used 5.9 vCPU-minutes."]}}